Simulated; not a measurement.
{"formula": "La2Rh4PtB4", "space_group": "Fmmm", "property": "electric field gradients and quadrupole couplings", "method": {"name": "r²SCAN", "program": "dft", "known_error": "These runs use's own PAW data, which differ from the ground state's."}, "notes": ["The gradients are for atoms at rest. Vzz is the tensor's principal value of largest size. A coupling is the size of eQVzz/h, for the isotope's tabulated quadrupole moment Q (Stone, IAEA, INDC(NDS)-0833, 2021). A site's number counts its element's sites in the structure's order.", "Spin–orbit coupling is left out, which can move the gradients at and beside Pt. In our tests it moved some heavy elements' by next to nothing, and Bi's in Bi₂Se₃ by over half.", "We haven't compared a gradient at Pt with measurement, so the known error doesn't cover it."], "caution": "Some of these results are doubtful; see the notes after them.", "structure": {"cell": {"a": 5.545, "b": 10.182, "c": 11.281}, "sites": [["La", "8i", 0, 0, 0.3546], ["Rh", "8e", 0.25, 0.25, 0], ["Rh", "8f", 0.25, 0.25, 0.25], ["Pt", "4a", 0, 0, 0], ["B", "16m", 0, 0.1642, 0.13]], "relaxed_in": "r²SCAN", "starting_structure": "a calculated one from the Open Quantum Materials Database"}, "values": {"sites": {"La": {"Vzz_1e21_V_per_m2": -21.7, "asymmetry": 0.84, "isotope": "139La", "quadrupole_coupling_size_MHz": 108, "highest_NQR_line_MHz": 21.4}, "Rh1": {"Vzz_1e21_V_per_m2": 7.09, "asymmetry": 0.14}, "Rh2": {"Vzz_1e21_V_per_m2": 2.35, "asymmetry": 0.27}, "Pt": {"Vzz_1e21_V_per_m2": 17.3, "asymmetry": 0.62, "Vzz_axis": "along a"}, "B": {"Vzz_1e21_V_per_m2": 0.45, "asymmetry": 0.28, "isotope": "11B", "quadrupole_coupling_size_MHz": 0.44, "highest_NQR_line_MHz": 0.223}}}, "ground_state": {"method": "r²SCAN", "program": "dft", "energy_above_hull_meV_per_atom": 47, "magnetic_order": "none"}, "notes_on_the_results": {"notes": ["By Löwdin's projections in the DFT code, Pt's d orbitals hold 8.73 electrons, and dxy + dx²−y² − (dxz + dyz)/2 − dz² is −0.26, with z along the axis of Vzz. These counts move charge from anions to cations, so they compare only between sites with like neighbours, and to about 0.03 electron. A positive imbalance makes Vzz more positive, but uneven p orbitals, which aren't counted, often outweigh it.", "The gradient at Pt is what is left of large parts that cancel.", "At La, Rh1, Rh2 and B, a coarser mesh of k-points may change the gradient by up to a quarter, or by 0.04 × 10²¹ V/m² where it is small.", "Where the asymmetry is near 1, Vzz's sign and axis say little."]}, "run_times": {"this_property": ["r²SCAN single point with electric field gradients (11 atoms, 1,372 k-points): 3.0 min on 4 vCPUs (Intel Xeon).", "r²SCAN single point with electric field gradients on a coarser k-mesh as a check (11 atoms, 640 k-points): 31 s on 4 vCPUs (Intel Xeon).", "r²SCAN single point (11 atoms, 640 k-points): 12 s on 16 vCPUs (AMD EPYC).", "Together these used 17 vCPU-minutes."]}}